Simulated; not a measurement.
{"formula": "AgZn5Al", "space_group": "C2/c", "property": "orbital make-up of the electronic states", "method": {"name": "r²SCAN, with Löwdin's projections of the states", "program": "our DFT code", "known_error": "In our tests on 61 crystals, our DFT code and VASP agreed within 0.05 eV on a centre and 1 point on a share nine times in ten, but another choice of orbitals often changes a share by 10 to 60% of itself, and typically moves a centre by 0.1 eV, or by 0.3 for an early metal's d and 0.7 for a metal's p."}, "notes": ["Our DFT code projects the states on free atoms' orbitals, made orthogonal by Löwdin's method, and our own script averages over energy, so counts and shares are approximate.", "A shell's centre is the mean energy of the middle 80% of its filled states, over all its element's atoms, and its marks are the means around their 10% and 90% points. Its count includes its share of the bonds, so a formally empty shell has one too.", "In our tests against measurement (in arXiv:1505.05245 and arXiv:2007.11150), r²SCAN put the d states of Zn and Cd 1.6 to 3.2 eV too high.", "Energies are from the Fermi level, and states are counted down to −12 eV, or −17 for Zn 3d and Al 3p. A shell may have gaps between its marks, so its centre is a mean and needn't be a level. Weight in a distant band can pull a mark far out, and the centre too.", "Densities of states are of both spins, and are converged to about 5%, except beside narrow peaks and in dips. Those at the Fermi level are averaged over about 0.1 eV, so beside a steep edge they take in its tail."], "caution": "Some of these results are doubtful; see the notes after them.", "structure": {"cell": {"a": 8.602, "b": 10.506, "c": 5.089, "beta": 106.86}, "sites": [["Ag", "4c", 0.25, 0.25, 0], ["Zn", "4e", 0, 0.6124, 0.25], ["Zn", "8f", 0.0268, 0.1311, 0.5115], ["Zn", "8f", 0.2503, 0.0066, 0.3652], ["Al", "4e", 0, 0.3531, 0.25]], "relaxed_in": "r²SCAN", "starting_structure": "a calculated one from the Alexandria database"}, "values": {"filled_shells": {"Ag 4d": {"electrons_per_atom": 9.9, "centre_eV": -5.54, "lower_mark_eV": -6.9, "upper_mark_eV": -4.5}, "Zn 3d": {"electrons_per_atom": 10.0, "centre_eV": -8.08, "lower_mark_eV": -8.7, "upper_mark_eV": -7.5}, "Al 3p": {"electrons_per_atom": 3.3, "centre_eV": -3.87, "lower_mark_eV": -8.4, "upper_mark_eV": -0.8}}, "states_at_the_fermi_level_per_eV_per_atom": 0.21, "mean_states_per_eV_per_atom_in_ranges_from_the_fermi_level": {"−1.5 to 0 eV": 0.23, "−0.3 to 0 eV": 0.22, "0 to 0.3 eV": 0.22, "0 to 1.5 eV": 0.28}, "shares_at_the_fermi_level_percent": {"Al 3p": 22, "Ag 4d": 3, "Zn 3d": 2, "the rest": 73}, "states_at_the_fermi_level_per_eV_per_atom_of_its_element": {"Ag 4d": 0.037, "Zn 3d": 0.007, "Al 3p": 0.33}}, "ground_state": {"method": "r²SCAN", "program": "our DFT code", "energy_above_hull_meV_per_atom": 82, "magnetic_order": "none"}, "notes_on_the_results": {"notes": ["Within 1.5 eV of the Fermi level the density of states, per eV and atom and averaged over about 0.1 eV, is highest (0.34) at +1.45 eV. Within 1.5 eV of the Fermi level it is lowest (0.21) at −0.05 eV.", "The rest of the states lies in shells that aren't named, such as most elements' outer s, or in no orbital, as between the atoms. At the Fermi level it is so large that the named shells are a poor description. Most metals' empty p shells aren't projected on, so their neighbours' counts and shares take in part of that weight."]}, "run_times": {"this_property": ["Our DFT code, r²SCAN single point with density of states (14 atoms, 252 k-points, 1,400-point k-mesh for the density of states): 51 s on 16 vCPUs (Intel Xeon)."]}}